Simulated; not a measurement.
{"title": "HF splitting its H–F bond, from starts over AlF₃ and O, on fluorinated α-Al₂O₃(0001), with 15.3 bridging F per nm²", "sort": "a cation's further halogenation", "process": "chemical etching, by neutral molecules or atoms in a vacuum, with no ions, light or solvent", "equation": "*AlF₃ + HF(g) → *AlF₃–F + H (on 1 O)", "notation": "A star marks an atom that is bound to the rest of the solid, a dot a dangling bond, and (g) one molecule or atom in the gas. A cation is written with every halogen that touches it, shared ones included, and without its other anions, so that isn't its valence.", "surface": "fluorinated α-Al₂O₃(0001), with 15.3 bridging F per nm².", "molecules": ["HF, hydrogen fluoride"], "series": [{"series": "A molecule parts over two of the surface's atoms (the proton's relay: none; the surface: fluorinated α-Al₂O₃(0001), with 15.3 bridging F per nm²; the site: 1; the cation's halogens: F₃; the atoms to which its halves are drawn: Al and O)", "what_changes": "the etchant", "here": "HF"}, {"series": "A molecule parts over two of the surface's atoms (the etchant: HF; the surface: fluorinated α-Al₂O₃(0001), with 15.3 bridging F per nm²; the site: 1; the cation's halogens: F₃; the atoms to which its halves are drawn: Al and O)", "what_changes": "the proton's relay", "here": "none"}, {"series": "A molecule parts over two of the surface's atoms (the etchant: HF; the proton's relay: none; the cation's halogens: F₃; the atoms to which its halves are drawn: a cation and O)", "what_changes": "the surface and its site", "here": "fluorinated α-Al₂O₃(0001), with 15.3 bridging F per nm²; site 1, Al and O"}], "method": {"slab": "The slab was cut from the bulk crystal, with 4 Al–O₃–Al layers, of which the lowest is held. Each outer Al and its three O were replaced by three F. Its back has the same ending, which is held too. For this record DFT relaxed all but the 28 held atoms of the slab's 126 (Al₄₂O₄₂F₄₂), in a periodic cell of 12.58 by 12.58 Å at 120° (1.37 nm²) that is 22.5 Å high. The cell's sides and the held atoms' places were set beforehand, with our DFT code, another plane-wave PAW code.", "dft": "Plane-wave PAW DFT in VASP 6.6.1, with a cutoff of 500 eV, the Γ point alone, Gaussian smearing of 0.01 eV and a dipole correction. Each gas is one molecule in a box, at the same cutoff. The PAW datasets are VASP's Al, F_GW_new, H_GW and O_GW_new, whose projectors are applied in real space on slabs. Structures were converged on r²SCAN+rVV10's own forces, to 0.03 eV/Å unless a doubt says otherwise, by our optimiser, in which a learned potential only chooses the next point. Each energy is then a single point from a fresh start, with its total moment held at a whole number. Where a closed shell on a slab had orbitals that polarise easily, or a narrow gap, a start with opposed moments was tried too, and a triplet if that won, if the gap was narrow or, in r²SCAN+rVV10, if one atom had filled and empty levels close together. A molecule with a small gap was tried at other total moments. Other methods began from r²SCAN+rVV10's moments, and on a slab kept an open shell's total. The lowest state is given, and that search can miss a lower one. The values in HSE06-D3(BJ), rev-vdW-DF2 and RPBE are such single points on r²SCAN+rVV10's structures, and not those methods' own minima or saddles. RPBE has no dispersion term, so can put a state that dispersion binds, as it does a large adsorbed molecule, far too high. Short launches in RPBE start each run, seed its spins, and print the charges of r²SCAN+rVV10's orbitals, which they then hold still. Their energies and forces, of which VASP can warn, aren't used. HSE06's exact exchange is on VASP's coarser grid (PRECFOCK = Fast), which by an estimate puts about 1% of such cases off by 0.02 to 0.05 eV, or over 10% of a small value.", "search": "Paths were searched with the potential PET-MAD (PET-MAD-S 1.6, learned from r²SCAN without spin), with D3(BJ) added. From 3 choices of reacting atoms it relaxed 97 poses with the bonds half made, tried to climb from 3 of them to saddles, and drove the bonds from 10 other starts, and found 7 paths, repeats included. One of the lowest paths was then tried in DFT. Each saddle has a negative curvature in DFT, and was followed down on both sides. A lower path, or another reaction altogether, may exist. Any barrier between the gas and the path's start wasn't searched for in DFT. Beside those counts, a second search from 22 new starts, with another learned potential, offered DFT no further path.", "zero_point_terms": "They are harmonic, from the vibrations of 12 atoms at and around the reacting bonds, with all the others held. DFT's are from central differences of 0.03 Å, which soften the turning of an X–H, so that a free H₂'s or HF's reads up to about 200i cm⁻¹. "}, "known_errors": ["This sort of step hasn't been checked against measurements. Where 17 saddles from the same search were set against experiments, mostly for small molecules on silicon and metals, r²SCAN+rVV10's energy from the gas was off by 0.38 eV on average (70% of their mean size), and too low in 16. These checks, and any counts of repeated searches, are from calculations in our DFT code, another code. The quickest 26 of 28 steps that were searched afresh in both codes had the same sort of outcome, though in one a search found only a part of the path. Their r²SCAN+rVV10 barriers and other energies differed by a mean 0.018 eV (under 2%), and by at most 0.05 eV but for two reaction energies (0.13 and 0.28 eV), whose searches probably found different products. The other 2 weren't compared.", "In a random 44 steps with a whole barrier, a harder search from another seed moved that by a mean 0.04 eV (3%), and lowered no highest saddle by over 0.05 eV, but in two it found only a barrier 0.3 or 0.5 eV (5 or 48%) higher. Of eight with a partial or stray path, it lowered one by 1.05 eV (75% of those barriers' mean). Of 11 with no barrier, it gave a saddle in one. ", "Energies are electronic ones, extrapolated to no smearing, with no zero-point, thermal or entropy terms and no spin–orbit coupling. They hold for this slab and coverage, and the slab's size wasn't varied for this case."], "doubts": ["Some of these results are doubtful; see the notes after them."], "reacting_bonds": {"mechanism_searched": "The molecule's F goes to Al. Its H is drawn towards O, but may end elsewhere.", "site_and_mechanism": "over two bonded atoms", "bonds_to_form": ["Al99–F127"], "bonds_to_break": ["F127–H128"], "pairs_that_the_search_drew_together": ["O86–H128"], "bonds_free_to_break_or_stay": ["Al99–O86"]}, "outcome": "One saddle was found on the path. At the path's end Al99 is bonded to halogens alone, and so has left the lattice.", "values": [{"quantity": "barrier"}, {"quantity": "saddle's energy from the gas"}, {"quantity": "reverse barrier"}, {"quantity": "adsorption energy", "definition": "The energy of the path's start less that of the reactants apart. It's negative where the gas binds, before it reacts. Only places near the reacting sites were searched.", "eV": {"r²SCAN+rVV10": -0.16, "HSE06-D3(BJ)": -0.14, "rev-vdW-DF2": -0.13, "RPBE": 0.02}, "agreement": "The slab's 3 methods with dispersion agree on the sign, and span 0.03 eV, or 19% of r²SCAN+rVV10's value.", "zero_point_term_to_add_eV": {"r²SCAN+rVV10": 0.04}}, {"quantity": "reaction energy", "definition": "The energy of the path's end less that of the reactants apart. It's negative where the step releases energy. The product is the minimum in which this path ends, and may not be the lowest.", "eV": {"r²SCAN+rVV10": 0.32, "HSE06-D3(BJ)": 0.43, "rev-vdW-DF2": 0.26, "RPBE": 0.28}, "agreement": "The slab's 3 methods with dispersion agree on the sign, and span 0.17 eV, or 53% of r²SCAN+rVV10's value. RPBE, without dispersion, has the same sign as r²SCAN+rVV10.", "zero_point_term_to_add_eV": {"r²SCAN+rVV10": 0.12}}], "notes": ["A separate search over sites and conformers found no product of this equation alone that lies more than 0.05 eV below this path's."], "states": {"about": "All of these are r²SCAN+rVV10's, unless a key names another method. An atom's number is its place in the cell, and a bonded neighbour is any atom within about 1.3 times the sum of the covalent radii, which at a saddle can be a mere contact. Energies count from the surface before the step, with any arriving gas far away. An imaginary wavenumber is from DFT's curvature along a direction that the optimiser's model gave, so its size is roughly a lower limit. Stiff vibrations are the harmonic ones above 1300 cm⁻¹, of the atoms around the reacting bonds alone. A slab's gap and edges are those of the whole thin slab at its k-points, surface states and underside included, so they aren't the material's own. Where a molecule has no bound empty level, its LUMO is a state of its box. The dipole is the whole cell's, and is positive where its positive end is on top. Bader's charges are from VASP's smooth valence density, in basins that critic2 found, and in tests lay up to 0.23 e from those of our DFT code (about 6% of Si's, and 10% of H's). ", "in_order": [{"state": "the surface before the step", "is": "a minimum", "lengths_Å": {"Al99–O86": 1.92}, "bonded_neighbours_Å": {"O86": "Al67 1.84, Al93 1.88, Al99 1.92, Al60 2.00", "Al99": "F106 1.76, F123 1.76, F110 1.76, O89 1.92, O86 1.92, O81 1.92"}, "bader_charges_e": {"O86": -1.67, "Al99": 2.53}, "gap_eV": {"r²SCAN+rVV10": 7.71, "HSE06-D3(BJ)": 8.68}, "band_edges_from_the_vacuum_eV": {"r²SCAN+rVV10": {"highest_filled": -9.32, "lowest_empty": -1.61}, "HSE06-D3(BJ)": {"highest_filled": -10.2, "lowest_empty": -1.52}}, "dipole_e_Å": -0.04}, {"state": "the arriving gas", "is": "a molecule of HF", "lengths_Å": {"F127–H128": 0.92}, "stiff_vibrations_per_cm": [4055], "bonded_neighbours_Å": {"F127": "H128 0.92", "H128": "F127 0.92"}, "bader_charges_e": {"F127": -0.77, "H128": 0.77}, "homo_lumo_gap_eV": {"r²SCAN+rVV10": 9.72, "HSE06-D3(BJ)": 10.73}}, {"state": "the path's start", "is": "a minimum", "energy_eV": -0.16, "lengths_Å": {"Al99–F127": 4.18, "F127–H128": 0.92, "O86–H128": 3.88, "Al99–O86": 1.92}, "stiff_vibrations_per_cm": [3971], "bonded_neighbours_Å": {"O86": "Al67 1.84, Al93 1.88, Al99 1.92, Al60 2.00", "Al99": "F123 1.76, F110 1.76, F106 1.76, O81 1.91, O89 1.91, O86 1.92", "F127": "H128 0.92", "H128": "F127 0.92"}, "bader_charges_e": {"O86": -1.67, "Al99": 2.53, "F127": -0.84, "H128": 0.83, "sum over the atoms from the gas": -0.01}, "gap_eV": {"r²SCAN+rVV10": 7.71, "HSE06-D3(BJ)": 8.68}, "dipole_e_Å": -0.38}, {"state": "the saddle", "is": "a saddle", "energy_eV": 3.66, "lengths_Å": {"Al99–F127": 1.83, "F127–H128": 1.31, "O86–H128": 1.2, "Al99–O86": 1.96}, "angles_deg": {"H128–F127–Al99": 71, "O86–Al99–F127": 77}, "imaginary_wavenumber_per_cm": 1069, "stiff_vibrations_per_cm": [1400, 1779], "bonded_neighbours_Å": {"O86": "H128 1.20, Al93 1.92, Al67 1.96, Al99 1.96", "Al99": "F123 1.73, F110 1.76, F106 1.77, F127 1.83, H128 1.88, O86 1.96, O89 2.24", "F127": "Al99 1.83", "H128": "O86 1.20, Al99 1.88"}, "bader_charges_e": {"O86": -1.57, "Al99": 2.55, "F127": -0.77, "H128": 0.64, "sum over the atoms from the gas": -0.13}, "gap_eV": {"r²SCAN+rVV10": 6.99, "HSE06-D3(BJ)": 8.06}, "dipole_e_Å": -0.15, "other_bonds_since_the_reactants": "Al60–O86 and O81–Al99 parted"}, {"state": "the path's end", "is": "a minimum", "energy_eV": 0.32, "lengths_Å": {"Al99–F127": 1.62, "F127–H128": 3.97, "O86–H128": 0.98, "Al99–O86": 3.31}, "stiff_vibrations_per_cm": [3539], "bonded_neighbours_Å": {"O86": "H128 0.98, Al67 1.88, Al93 1.90, Al60 2.07", "Al99": "F127 1.62, F123 1.70, F106 1.72, F110 1.73", "F127": "Al99 1.62", "H128": "O86 0.98"}, "bader_charges_e": {"O86": -1.53, "Al99": 2.53, "F127": -0.83, "H128": 0.67, "sum over the atoms from the gas": -0.16}, "gap_eV": {"r²SCAN+rVV10": 6.85, "HSE06-D3(BJ)": 7.89}, "dipole_e_Å": 0.06, "other_bonds_since_the_reactants": "O81–Al99 and O89–Al99 parted"}]}, "structures": {"about": "Positions in Å of the reacting groups and the atoms that hold them, with the vacuum along +z. The minima and saddles are r²SCAN+rVV10's. The slab is periodic in its plane, so two bonded atoms may be printed a cell apart.", "the path's start": "Al60 3.59 3.11 8.88; Al67 0.90 2.59 9.42; O81 3.87 1.67 10.24; O86 2.20 3.59 10.24; O89 4.70 4.07 10.24; Al93 1.80 5.19 11.15; Al99 3.60 3.11 11.47; F106 3.10 4.57 12.31; F110 2.56 1.96 12.30; F123 5.11 2.80 12.30; F127 0.95 2.82 14.70; H128 0.89 3.23 13.87", "the saddle": "Al60 3.72 3.04 8.92; Al67 0.87 2.60 9.46; O81 3.87 1.61 10.12; O86 1.91 3.54 10.82; O89 4.60 4.05 10.26; Al93 1.72 5.40 11.29; Al99 3.44 3.28 12.02; F106 3.30 5.03 12.23; F110 2.89 1.64 12.31; F123 5.07 2.88 12.42; F127 2.01 3.37 13.17; H128 1.56 3.29 11.94", "the path's end": "Al60 3.66 3.10 9.02; Al67 0.83 2.57 9.35; O81 3.85 1.61 10.16; O86 2.09 3.61 10.28; O89 4.73 4.11 10.18; Al93 1.80 5.25 11.18; Al99 3.65 3.15 13.16; F106 3.11 4.61 12.42; F110 2.56 2.06 12.38; F123 5.13 2.77 12.43; F127 3.61 3.14 14.79; H128 2.33 3.03 11.03"}, "notes_on_the_results": {"doubts": ["On this path Al99 moves by 1.7 Å and parts from O89, O86 and O81, so the values include pulling it from its site. The molecule may split more easily in another way."]}, "run_times": ["search for the step's paths with the learned potential PET-MAD and D3(BJ), 2 runs (128 atoms): 1,041 to 1,676 s each on 16 vCPUs (AMD EPYC).", "starts for a second search with the learned potential PET-MAD and D3(BJ) (128 atoms): 392 s on 8 vCPUs (AMD EPYC).", "searches for saddles and their ends with a learned potential, and not DFT (128 atoms): 45 s on one shared H100.", "r²SCAN+rVV10 relaxation in VASP, with the learned potential PET-MAD choosing the steps, 4 runs (126 to 128 atoms): 323 to 638 s each on 32 vCPUs (AMD EPYC, Intel Xeon).", "r²SCAN+rVV10 single point in VASP, after a rough start in RPBE, 7 runs (126 to 128 atoms): 252 to 467 s each on 32 vCPUs (AMD EPYC, Intel Xeon).", "r²SCAN+rVV10 relaxation of a molecule in VASP, with the learned potential PET-MAD choosing the steps (2 atoms): 112 s on 8 vCPUs (AMD EPYC).", "r²SCAN+rVV10 single point of a molecule in VASP, after a rough start in RPBE (2 atoms): 94 s on 8 vCPUs (AMD EPYC).", "r²SCAN+rVV10 search for saddles and their ends in VASP, with the learned potential PET-MAD choosing the steps (128 atoms): 6,014 s on 32 vCPUs (AMD EPYC).", "search for the lowest product with the learned potential PET-MAD and D3(BJ) (128 atoms): 415 s on 16 vCPUs (AMD EPYC).", "rev-vdW-DF2 single point of a molecule in VASP, after a rough start in RPBE (2 atoms): 34 s on 8 vCPUs (AMD EPYC).", "RPBE single point of a molecule in VASP, after a rough start in RPBE (2 atoms): 20 s on 8 vCPUs (AMD EPYC).", "HSE06-D3(BJ) single point of a molecule in VASP, after a rough start in RPBE (2 atoms): 30 s on 8 vCPUs (AMD EPYC).", "rev-vdW-DF2 single point in VASP, after a rough start in RPBE, 4 runs (126 to 128 atoms): 196 to 426 s each on 16 vCPUs (AMD EPYC, Intel Xeon).", "RPBE single point in VASP, after a rough start in RPBE, 4 runs (126 to 128 atoms): 241 to 326 s each on 16 vCPUs (AMD EPYC).", "HSE06-D3(BJ) single point in VASP, after a rough start in RPBE, 4 runs (126 to 128 atoms): 372 to 571 s each on 32 vCPUs (AMD EPYC, Intel Xeon).", "r²SCAN+rVV10 force constants by finite differences in VASP, 4 runs (126 to 128 atoms): 3,722 to 10,886 s each on 32 vCPUs (AMD EPYC, Intel Xeon).", "r²SCAN+rVV10 force constants by finite differences in VASP (2 atoms): 263 s on 8 vCPUs (AMD EPYC)."]}